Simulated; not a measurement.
{"formula": "CsBa2Ta3O10", "space_group": "P4/mmm", "property": "point defect", "of": {"defect": "F on O's site", "site": ["O", "2h", 0.5, 0.5, 0.1001]}, "method": {"name": "HSE06 supercell at one k-point, with the atoms held where r²SCAN left them after a search in PBEsol, and corrected for its size", "program": "VASP 6.6.1, with our DFT code for the band gap and the permittivities, and pydefect 0.10.1 for the correction"}, "notes": ["Only the nearest neighbours are listed, so longer bonds may be left out.", "A shallow level's depth isn't the hybrid's own, since the model takes its mass and permittivity from the study in r²SCAN. In such a compound of Ta, HSE06's gap may be too wide as well as too narrow, and the levels' depths err with it.", "The remaining notes are on the crystal's structure and ground state.", "The gap in r²SCAN is typically 20 to 30% too narrow, by our tests."], "caution": "Some of these results are doubtful; see the notes after them.", "structure": {"cell": {"a": 3.963, "c": 15.901}, "sites": [["Cs", "1a", 0, 0, 0], ["Ba", "2g", 0, 0, 0.3566], ["Ta", "1d", 0.5, 0.5, 0.5], ["Ta", "2h", 0.5, 0.5, 0.2109], ["O", "2e", 0, 0.5, 0.5], ["O", "2h", 0.5, 0.5, 0.1001], ["O", "2h", 0.5, 0.5, 0.376], ["O", "4i", 0, 0.5, 0.2357]], "relaxed_in": "r²SCAN", "starting_structure": "a calculated one, made by putting other elements into a structure from the Materials Project or the Crystallography Open Database and relaxing it with the learned potential PET-OMat"}, "values": {"host_band_gap_eV": 3.38, "stable_charges": [1, 0], "transition_levels": [{"charges": "+1/0", "above_valence_band_eV": 3.38, "below_conduction_band_eV": 0.0, "kind": "shallow donor"}]}, "ground_state": {"method": "r²SCAN", "program": "our DFT code", "energy_above_hull_meV_per_atom": 0, "magnetic_order": "none"}, "notes_on_the_results": {"notes": ["Charges from +1 to −1 were calculated, in a supercell of 128 atoms whose images lie 11.2 Å apart. There, at one mean-value k-point, away from Γ, VASP relaxed eleven defect structures with PBEsol, and then, with r²SCAN, the best at each charge that the defect held. A relaxation stops, often at its first step in the second functional, once it is predicted to gain under 4 meV more in the first or 8 meV in the second, and that gain is counted. One that runs out of steps may have up to 50 meV left. The size correction (after Kumagai and Oba) uses a static permittivity of 15 to 35 by axis. Of three sites it is on the one that is lowest at a charge of +1, by 0.16 and 1.07 eV in PBEsol. Its other charges were started only there, and on another site its levels may differ. Of the four sites that O has, only three were calculated.", "VASP then ran HSE06 on two of the defect's structures and on the perfect cell, with the atoms held. Those are the states that were stable in r²SCAN or might become so, and the hybrid hasn't tested any other charge. The valence-band top is the perfect cell's highest level, moved by r²SCAN's step from its k-point to the true top, and the gap of 3.4 eV is HSE06's by our DFT code. These values leave out spin–orbit coupling, which hardly changes the ground state's gap.", "As the Fermi level rises through the gap, the defect's charge goes from +1 to 0. (+1/0) is shallow: no deeper state of its electron was found, and a hydrogen-like model with a calculated band mass of 0.44 free-electron masses binds it by under 0.01 eV. No negative state was found to be stable in the gap.", "Counting from the valence-band top, the study from r²SCAN's energies, in the same gap, has (+1/0) shallow, under 0.01 eV from the conduction-band bottom by a hydrogen-like model.", "At a charge of +1, it has 1 Ta at 1.96 Å, where O had 1 Ta at 1.76 Å.", "In HSE06 some of the charge is in a band at a charge of 0, so that state is left out.", "At a charge of −1 the extra electrons spread widely from each of the search's usual starting structures that settled in PBEsol, whose conduction band lies too low. So three distorted starting structures were relaxed again at a k-point where that band lies 1.02 eV higher. None gave a settled structure with those electrons localised in the gap. A DX centre isn't ruled out.", "These further numbers aren't settled. A state at a charge of 0 isn't counted, since some of the charge is in a band. If it is counted, then by HSE06's own states, at +1 and 0, (+1/0) lies 0.24 eV inside the conduction band. The energy of so spread an electron depends on the cell. At its one k-point, the perfect crystal's lowest empty level lies 0.39 eV above the conduction-band bottom, and the electron gains up to 0.07 eV by exchange with itself."], "on_the_method": {"known_error": "Twenty donors' levels were 0.13 eV from measured ones on average, but the eight deeper than 0.1 eV were 0.3 off and the worst 1.2."}}, "run_times": {"this_property": ["Our DFT code, HSE06 single point with band energies (16 atoms, 36 k-points, bands at 3 k-points): 77 s on 16 vCPUs (Intel Xeon).", "Our DFT code, r²SCAN single point with band energies (16 atoms, 98 k-points, bands at 4 k-points): 19 s on 4 vCPUs (Intel Xeon).", "Our DFT code, r²SCAN DFPT Γ-point phonons, permittivity and Born charges with their ground state (16 atoms, 64 k-points, further k-points of its own for the field's response): 50 s on 16 vCPUs (Intel Xeon).", "pydefect, finite-size charge corrections, 12 runs: 2 to 3 s each on 4 vCPUs, summing to 31 s.", "Its runs, timed or not, include those on the perfect crystal, and the semilocal search for the defect's structures."]}}